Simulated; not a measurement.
{"formula": "NbVB3", "space_group": "Cmcm", "property": "relaxed structure and formation energy", "method": {"name": "r²SCAN", "program": "dft", "known_error": "On alloys and other crystals with few anions or none in our tests, it missed measured formation enthalpies by 0.05 eV per atom and volumes by 1.5% on average. Its competing phases and elements may have used any of our builds. Put on one zero, their energies agreed within 0.13 meV per atom in nine of ten, but about one magnetic run in fifty ended in another state."}, "notes": ["A learned potential took the relaxation's first steps, and DFT finished it. No distortion of lower symmetry was looked for, except any that an order of spins or orbitals brings, so the crystal may be unstable against one.", "The hull is built from a list of measured and predicted phases of these elements, in the same method. Most of those were relaxed by a learned potential and then loosely by DFT, which in a few left the potential's cell as it was.", "In our tests the cohesive energies of 22 transition metals missed by 0.4 eV per atom on average, and a compound carries its elements' errors in proportion.", "The states at the Fermi level are averaged over about 0.1 eV.", "A label such as B1 counts that element's sites, in the structure's order.", "The formation energy is relative to bcc Nb, bcc V and α-rhombohedral B.", "Our list of phases has no other structure of this formula, so none was compared."], "values": {"formation_energy_eV_per_atom": -0.824, "energy_above_hull_meV_per_atom": 11, "cohesive_energy_eV_per_atom": 6.76, "band_gap_eV": 0.0, "states_at_fermi_level_per_eV_per_atom": 0.36, "unenhanced_sommerfeld_coefficient_mJ_per_K2_per_mol_of_atoms": 0.84, "density_g_per_cm3": 6.38, "volume_Å3_per_atom": 9.17, "magnetic_order": "none", "dimensions_of_bonding": 3, "is_polar": false, "nearest_neighbours_Å": {"B–B": 1.77, "V–B": 2.23, "Nb–B": 2.39}, "neighbours": {"Nb": "12 B at 2.39 to 2.47 Å, 2 V at 2.92 Å and 6 Nb (2 at 3.05, 2 at 3.12 and 2 at 3.20 Å)", "V": "7 B (2 at 2.23, 1 at 2.28 and 4 at 2.29 Å), 8 V (4 at 2.77, 2 at 3.05 and 2 at 3.20 Å) and 2 Nb at 2.92 Å", "B1": "3 B (2 at 1.80 and 1 at 1.84 Å), 2 V at 2.23 Å and 4 Nb at 2.40 Å", "B2": "3 B (2 at 1.77 and 1 at 1.84 Å) and 6 Nb (4 at 2.39 and 2 at 2.42 Å)", "B3": "2 B at 1.80 Å (116° apart), 5 V (1 at 2.28 and 4 at 2.29 Å) and 2 Nb at 2.47 Å"}, "lowest_mixture_of_other_formulas": [{"formula": "V3B4", "space_group": "P-4m2", "share_of_atoms": 0.467, "formation_energy_eV_per_atom": -0.882, "structure_is_from": "our own calculations"}, {"formula": "Nb2B3", "space_group": "Cmcm", "share_of_atoms": 0.407, "formation_energy_eV_per_atom": -0.819, "structure_is_from": "the Materials Project"}, {"formula": "Nb5B12", "space_group": "R-3m", "share_of_atoms": 0.126, "formation_energy_eV_per_atom": -0.719, "structure_is_from": "our own calculations"}], "energy_above_that_mixture_meV_per_atom": 11}, "structure": {"cell": {"a": 3.2, "b": 18.771, "c": 3.053}, "sites": [["Nb", "4c", 0, 0.0726, 0.25], ["V", "4c", 0, 0.7946, 0.25], ["B", "4c", 0, 0.3777, 0.25], ["B", "4c", 0, 0.4759, 0.25], ["B", "4c", 0, 0.673, 0.25]], "relaxed_in": "r²SCAN", "before_relaxation": {"source": "a calculated one from the Alexandria database", "space_group": "Cmcm", "cell": {"a": 3.214, "b": 18.895, "c": 3.063}, "sites": [["Nb", "4c", 0, 0.0726, 0.25], ["V", "4c", 0, 0.7945, 0.25], ["B", "4c", 0, 0.3775, 0.25], ["B", "4c", 0, 0.4759, 0.25], ["B", "4c", 0, 0.6727, 0.25]]}}, "notes_on_the_results": {"notes": ["The relaxed crystal is itself among the listed phases, one from Alexandria.", "No lower state came from starting with parallel or opposed spins."]}, "run_times": {"relaxation_and_ground_state": ["The learned potential PET-OMat, first guess at the structure, which DFT may not use (10 atoms): 7 s on 4 vCPUs (Intel Xeon).", "r²SCAN single point, 9 runs (10 atoms): from 7 s (96 k-points, spin-polarised) to 19 s (336 k-points, spin-polarised, light settings) on 4 vCPUs (AMD EPYC), summing to 1.9 min.", "r²SCAN single point, 4 runs (20 atoms, spin-polarised, light settings): from 11 s (168 k-points) to 16 s (240 k-points) on 16 vCPUs (AMD EPYC), summing to 52 s.", "r²SCAN relaxation, 2 runs (10 atoms): 9 s (384 k-points, 6 steps) and 12 s (960 k-points, 5 steps) on 16 vCPUs (AMD EPYC).", "r²SCAN single point with band energies (10 atoms, 528 k-points, bands at 418 k-points): 10 s on 16 vCPUs (AMD EPYC).", "Together these used 30 vCPU-minutes."]}}